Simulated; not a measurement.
{"formula": "AcHIBr", "space_group": "R3m", "property": "band gap under pressure", "method": {"name": "r²SCAN+rVV10, from cells of slightly less and more volume with the shape and atoms relaxed, at 0 K", "program": "dft", "known_error": "In our tests of r²SCAN on nine mostly stiff crystals without moments, the gap's dE/d ln V was on average 1.0 eV from the measured one and its dE/dP 7 meV per GPa, though a soft crystal's error per GPa can be many times that."}, "notes": ["Its molecules, chains or layers are only weakly bound to one another, so the modulus, and any slope per GPa, is rough.", "The slopes leave out spin–orbit coupling, which can change them.", "The remaining notes are on the crystal's structure and ground state.", "The gap of a halide in r²SCAN+rVV10 is typically 25 to 35% too narrow, by our tests.", "With spin–orbit coupling a gap in r²SCAN+rVV10 is usually too narrow, so it needn't be nearer the real one than the gap without."], "values": {"gap_slope_with_pressure_meV_per_GPa": -60.9, "gap_slope_with_log_volume_eV": 1.18, "least_direct_gap_slope_with_log_volume_eV": 1.49, "hydrostatic_bulk_modulus_GPa": 19.3}, "structure": {"cell": {"a": 4.33, "c": 22.303}, "sites": [["Ac", "3a", 0, 0, 0], ["H", "3a", 0, 0, 0.3344], ["I", "3a", 0, 0, 0.7682], ["Br", "3a", 0, 0, 0.5793]], "relaxed_in": "r²SCAN+rVV10", "starting_structure": "a calculated one from the Alexandria database"}, "ground_state": {"method": "r²SCAN+rVV10", "program": "dft", "energy_above_hull_meV_per_atom": 0, "band_gap_eV": 4.18, "band_gap_with_spin_orbit_eV": 3.94, "magnetic_order": "none"}, "notes_on_the_results": {"notes": ["With 2% less and more volume (steps of 0.02 in ln V), and the shape and atoms relaxed, the pressure changes by +0.43 and −0.34 GPa, which is a bulk modulus of 19.3 GPa. Each 1% of volume changes a by 0.15% and c by 0.70%.", "The r²SCAN+rVV10 gap changes by −24 meV when squeezed and by +23 meV when stretched, so dE/d ln V is 1.18 eV and dE/dP is −60.9 meV per GPa.", "The least direct gap changes by −31 meV when squeezed and by +29 meV when stretched, so its dE/d ln V is 1.49 eV and its dE/dP is −77.2 meV per GPa."]}, "run_times": {"this_property": ["r²SCAN+rVV10 relaxation in a fixed cell, 5 runs (4 atoms, 392 k-points): from 38 s (1 step) to 87 s (5 steps) on 4 vCPUs (Intel Xeon), summing to 5.3 min.", "r²SCAN+rVV10 single point with band energies, 3 runs (4 atoms, bands at 42 k-points): from 23 s (108 k-points) to 25 s (81 k-points) on 4 vCPUs (Intel Xeon), summing to 71 s.", "Together these used 26 vCPU-minutes."]}}